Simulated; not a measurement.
{"formula": "SrVO(PO4)", "space_group": "C2/c", "property": "band gap and magnetic moments under pressure", "method": {"name": "r²SCAN+U (U = 1 eV on V), from cells of slightly less and more volume with the shape and atoms relaxed, at 0 K", "program": "dft", "known_error": "In our tests of r²SCAN on nine mostly stiff crystals without moments, the gap's dE/d ln V was on average 1.0 eV from the measured one and its dE/dP 7 meV per GPa, though a soft crystal's error per GPa can be many times that, and those tests say nothing of a magnet's slopes."}, "notes": ["The remaining notes are on the crystal's structure and ground state.", "In our tests on oxides, the gap in r²SCAN with a U missed measured ones by 0.5 eV on average, and was about as often too wide as too narrow.", "r²SCAN+U can choose the wrong magnetic order, or give one to a crystal that really has none."], "caution": "Some of these results are doubtful; see the notes after them.", "structure": {"cell": {"a": 6.713, "b": 8.987, "c": 7.021, "beta": 112.97}, "sites": [["Sr", "4e", 0, 0.3315, 0.25], ["V", "4a", 0, 0, 0], ["P", "4e", 0, 0.6834, 0.25], ["O", "4e", 0, 0.0635, 0.25], ["O", "8f", 0.0988, 0.2186, 0.6275], ["O", "8f", 0.1723, 0.4187, 0.9063]], "relaxed_in": "r²SCAN+U (U = 1 eV on V)", "starting_structure": "a calculated one from the Alexandria database"}, "values": {"gap_slope_with_pressure_meV_per_GPa": null, "gap_slope_with_log_volume_eV": null, "least_direct_gap_slope_with_log_volume_eV": 0.11, "log_moment_slope_with_log_volume": 0.21, "hydrostatic_bulk_modulus_GPa": 120}, "ground_state": {"method": "r²SCAN+U", "program": "dft", "energy_above_hull_meV_per_atom": 31, "band_gap_eV": 0.75, "magnetic_order": "ferromagnetic", "kind_of_order_is_decided_in_this_method": false}, "notes_on_the_results": {"notes": ["With 2% less and more volume (steps of 0.02 in ln V), and the shape and atoms relaxed, in the same magnetic order, the pressure changes by +2.50 and −2.29 GPa, which is a bulk modulus of 120 GPa. Each 1% of volume changes a by 0.41%, b by 0.24% and c by 0.34%, and the angles too.", "The r²SCAN+U gap changes by −19 meV when squeezed and by +9 meV when stretched. Those make no single slope, as the bottom of the conduction bands moves to another k-point when stretched. The squeezed side alone gives a dE/d ln V of 0.94 eV and the stretched side 0.44, and neither counts as a result.", "The least direct gap changes by −2 meV when squeezed and by +2 meV when stretched, so its dE/d ln V is 0.11 eV and its dE/dP is −0.9 meV per GPa.", "The integral of the spin density's size, which is 0.28 μB per atom, changes by −0.40% when squeezed and by +0.42% when stretched, so d ln m/d ln V is 0.21. The net moment doesn't change.", "A small strain leads to a lower energy, so the structure may be unstable, and these results are for it with its symmetry kept.", "A slope of under 1 eV in the volume is within the method's error, so even its sign is unsure.", "The remaining notes are on the crystal's structure and ground state.", "The magnetic order is undecided, since the lowest states are too close to rank with confidence."]}, "run_times": {"this_property": ["r²SCAN+U relaxation in a fixed cell, 7 runs (16 atoms, 245 k-points, spin-polarised): from 23 s (2 steps) to 49 s (5 steps) on 16 vCPUs (AMD EPYC), summing to 4.2 min.", "r²SCAN+U single point with band energies, 3 runs (16 atoms, 245 k-points, spin-polarised): from 20 s (bands at 55 k-points) to 25 s (bands at 62 k-points) on 16 vCPUs (AMD EPYC), summing to 69 s.", "Together these used 86 vCPU-minutes."]}}